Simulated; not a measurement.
{"formula": "C20H22CuO4", "space_group": "P-1", "property": "band gap", "method": {"name": "HSE06, without phonons or spin–orbit coupling", "program": "dft", "known_error": "In our tests on nine magnetic oxides of copper, HSE06's gap was always wider than the measured one, by 1.4 eV on average."}, "notes": ["The least direct gap is taken within one spin.", "Excitations within a partly filled d shell can absorb light far below this gap.", "Coordinates of k are in the reciprocal axes of the conventional cell.", "The remaining notes are on the crystal's structure and ground state.", "r²SCAN binds monovalent Cu in oxides too weakly against divalent Cu and the metal, by about 0.1 eV for each Cu atom in our test against measurement. So it makes Cu₂O unstable against CuO and Cu, though the real one is stable.", "r²SCAN+rVV10 can choose the wrong magnetic order, or give one to a crystal that really has none."], "caution": "The crystal's structure or ground state is in some doubt; see the notes after the results.", "structure": {"cell": {"a": 6.224, "b": 8.106, "c": 8.701, "alpha": 78.1, "beta": 75.72, "gamma": 78.5}, "sites": [["Cu", "1a", 0, 0, 0], ["H", "2i", 0.0534, 0.6481, 0.3085], ["H", "2i", 0.1195, 0.3804, 0.4435], ["H", "2i", 0.1826, 0.1632, 0.5266], ["H", "2i", 0.1941, 0.2239, 0.3173], ["H", "2i", 0.1396, 0.8937, 0.5779], ["H", "2i", 0.1635, 0.6321, 0.7779], ["H", "2i", 0.2331, 0.6133, 0.0489], ["H", "2i", 0.2743, 0.5069, 0.6222], ["H", "2i", 0.4287, 0.6556, 0.6488], ["H", "2i", 0.4334, 0.3057, 0.1052], ["H", "2i", 0.4771, 0.922, 0.4303], ["C", "2i", 0.1035, 0.2506, 0.436], ["C", "2i", 0.1398, 0.7721, 0.5417], ["C", "2i", 0.2092, 0.6993, 0.2645], ["C", "2i", 0.2595, 0.6329, 0.6544], ["C", "2i", 0.2751, 0.7778, 0.3699], ["C", "2i", 0.3174, 0.6791, 0.1081], ["C", "2i", 0.3368, 0.1805, 0.9518], ["C", "2i", 0.3707, 0.1104, 0.8039], ["C", "2i", 0.4598, 0.8625, 0.334], ["C", "2i", 0.483, 0.2725, 0.9854], ["O", "2i", 0.1588, 0.1481, 0.0586], ["O", "2i", 0.224, 0.0179, 0.8038]], "relaxed_in": "r²SCAN+rVV10", "starting_structure": "a measured one from the Crystallography Open Database"}, "values": {"band_gap_eV": 3.08, "gap_type": "between opposite spins", "valence_top_at": "zone-boundary point k = (0, 0, 0.5)", "conduction_bottom_at": "zone-boundary point k = (0.5, 0, 0.5)", "least_direct_gap_eV": 3.25, "least_direct_gap_at": "Γ", "sizes_of_the_largest_moments_within_atomic_spheres_μB": {"Cu": 0.75}}, "ground_state": {"method": "r²SCAN+rVV10", "program": "dft", "energy_above_hull_meV_per_atom": 183, "band_gap_eV": 1.78, "magnetic_order": "ferromagnetic", "kind_of_order_is_decided_in_this_method": false}, "notes_on_the_results": {"notes": ["The valence top is in the minority spin, and the conduction bottom in the other.", "The remaining notes are on the crystal's structure and ground state.", "Its volume ends 7% smaller than in the measured structure from which it began. The calculation leaves out thermal and zero-point expansion.", "The magnetic order is undecided, since the lowest states are too close to rank with confidence.", "The gap depends on the order: in r²SCAN+rVV10 and on the same k-points, another state, with opposed spins and no net moment, has a gap that is 0.05 eV wider."]}, "run_times": {"this_property": ["HSE06 single point with band energies (47 atoms, 18 k-points, bands at 7 k-points, spin-polarised): 2.0 min on 16 vCPUs (Intel Xeon)."]}}